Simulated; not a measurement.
{"formula": "Ca2(PO4)Cl", "space_group": "Pbcm", "property": "band gap under pressure", "method": {"name": "r²SCAN, from cells of slightly less and more volume with the shape and atoms relaxed, at 0 K", "program": "dft", "known_error": "In our tests of r²SCAN on nine mostly stiff crystals without moments, the gap's dE/d ln V was on average 1.0 eV from the measured one and its dE/dP 7 meV per GPa, though a soft crystal's error per GPa can be many times that."}, "notes": ["The remaining notes are on the crystal's structure and ground state.", "The gap in r²SCAN is typically 20 to 30% too narrow, by our tests."], "structure": {"cell": {"a": 6.169, "b": 6.984, "c": 10.798}, "sites": [["Ca", "4c", 0.1323, 0.25, 0], ["Ca", "4d", 0.37, 0.5286, 0.25], ["P", "4c", 0.6358, 0.25, 0], ["O", "8e", 0.217, 0.576, 0.0231], ["O", "8e", 0.4878, 0.2284, 0.6151], ["Cl", "4d", 0.0124, 0.2878, 0.25]], "relaxed_in": "r²SCAN", "starting_structure": "a measured one from the Crystallography Open Database"}, "values": {"gap_slope_with_pressure_meV_per_GPa": 33.9, "gap_slope_with_log_volume_eV": -2.41, "least_direct_gap_slope_with_log_volume_eV": -2.86, "hydrostatic_bulk_modulus_GPa": 71.1}, "ground_state": {"method": "r²SCAN", "program": "dft", "energy_above_hull_meV_per_atom": 0, "band_gap_eV": 6.12, "magnetic_order": "none"}, "notes_on_the_results": {"notes": ["With 2% less and more volume (steps of 0.02 in ln V), and the shape and atoms relaxed, the pressure changes by +1.47 and −1.37 GPa, which is a bulk modulus of 71.1 GPa. Each 1% of volume changes a by 0.45%, b by 0.20% and c by 0.35%.", "The r²SCAN gap changes by +45 meV when squeezed and by −52 meV when stretched, so dE/d ln V is −2.41 eV and dE/dP is 33.9 meV per GPa.", "The least direct gap changes by +58 meV when squeezed and by −56 meV when stretched, so its dE/d ln V is −2.86 eV and its dE/dP is 40.3 meV per GPa."]}, "run_times": {"this_property": ["r²SCAN relaxation in a fixed cell, 6 runs (32 atoms, 90 k-points): from 16 s (1 step) to 36 s (5 steps) on 16 vCPUs (AMD EPYC), summing to 2.5 min.", "r²SCAN single point with band energies, 3 runs (32 atoms, 24 k-points): from 11 s (bands at 29 k-points) to 16 s (bands at 34 k-points) on 16 vCPUs (AMD EPYC), summing to 39 s.", "Together these used 50 vCPU-minutes."]}}